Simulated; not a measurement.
{"formula": "Na2ScPuSe4", "space_group": "P2/m", "property": "relaxed structure and formation energy", "method": {"name": "r²SCAN+rVV10", "program": "dft", "known_error": "On compounds of Pa to Cm in our tests, with or without rVV10, it missed over 50 measured formation enthalpies by 0.07 to 0.08 eV per atom and 147 volumes by 2.2% on average."}, "notes": ["A learned potential took the relaxation's first steps, and DFT finished it. No distortion of lower symmetry was looked for, except any that an order of spins or orbitals brings, so the crystal may be unstable against one.", "The values with spin–orbit coupling rest on a further run, with no atom moved and the spins started along c. All the others leave it out. With Pa to Cm we haven't tested the coupling's effect on the formation energy against measurement, and it can differ much between functionals and between programs.", "The hull is built from a list of measured and predicted phases of these elements, in the same method. Most of those were relaxed by a learned potential and then loosely by DFT, which in a few left the potential's cell as it was.", "In our tests the cohesive energies of 22 transition metals missed by 0.4 eV per atom on average, and a compound carries its elements' errors in proportion.", "In our tests the cohesive energies of Th to Cm missed by up to 1 eV per atom.", "The density takes Pu's mass number as 244.", "A label such as Na1 counts that element's sites, in the structure's order.", "The formation energy is relative to bcc Na, hcp Sc (ferromagnetic in r²SCAN+rVV10, unlike the real metal; the moments lower that metal by about 40 meV per Sc atom), distorted δ-Pu (not its usual form, antiferromagnetic in r²SCAN+rVV10, unlike the real metal) and trigonal Se.", "Our list of phases has no other structure of this formula, so none was compared.", "A partly filled 5f shell has several states in r²SCAN, and a calculation can end in one that is up to 0.1 eV per atom above the lowest, with another gap and another ranking of the magnetic orders.", "The moments on plutonium are the spins alone, without the orbital moment, which opposes the spin and is usually as large or larger. The real moments on plutonium, and their order, may be quite different, or they may vanish. With five 5f electrons plutonium's real moment is about 1 μB at most, and with six it is zero, so a larger spin here doesn't mean a larger real moment.", "Plutonium has no stable isotope, so this crystal is radioactive.", "r²SCAN+rVV10 can choose the wrong magnetic order, or give one to a crystal that really has none."], "caution": "Some of these results are doubtful; see the notes after them.", "values": {"formation_energy_eV_per_atom": -1.786, "energy_above_hull_meV_per_atom": 19, "cohesive_energy_eV_per_atom": 4.41, "band_gap_eV": 0.5, "gap_is_direct": false, "least_direct_gap_eV": 0.73, "density_g_per_cm3": 5.5, "volume_Å3_per_atom": 24.55, "magnetic_order": "ferromagnetic", "kind_of_order_is_decided_in_this_method": false, "net_moment_μB_per_formula_unit": 5.0, "formation_energy_with_spin_orbit_eV_per_atom": -1.777, "band_gap_with_spin_orbit_eV": 0.57, "dimensions_of_bonding": 3, "is_polar": false, "nearest_neighbours_Å": {"Sc–Se": 2.74, "Pu–Se": 2.89, "Na–Se": 2.93}, "neighbours": {"Na1": "6 Se (2 at 2.93 and 4 at 2.94 Å) [NaSe₆ octahedron, angles 83 to 97°]", "Na2": "6 Se (4 at 3.05 and 2 at 3.07 Å) [NaSe₆ octahedron, angles 84 to 96°]", "Sc": "6 Se (2 at 2.74 and 4 at 2.77 Å) [ScSe₆ octahedron, angles 85 to 95°]", "Pu": "6 Se at 2.89 Å [PuSe₆ octahedron, angles 85 to 95°]", "Se1": "2 Sc at 2.77 Å, 1 Pu at 2.89 Å and 3 Na (1 at 2.93 and 2 at 3.05 Å)", "Se2": "1 Sc at 2.74 Å, 2 Pu at 2.89 Å and 3 Na (2 at 2.94 and 1 at 3.07 Å)"}, "lowest_mixture_of_other_formulas": [{"formula": "NaPuSe2", "space_group": "R-3m", "share_of_atoms": 0.5, "formation_energy_eV_per_atom": -1.763, "structure_is_by_analogy": true}, {"formula": "NaScSe2", "space_group": "R-3m", "share_of_atoms": 0.5, "formation_energy_eV_per_atom": -1.847, "structure_is_by_analogy": true}], "energy_above_that_mixture_meV_per_atom": 19}, "structure": {"cell": {"a": 7.046, "b": 4.082, "c": 7.22, "beta": 108.97}, "sites": [["Na", "1a", 0, 0, 0], ["Na", "1e", 0.5, 0.5, 0], ["Sc", "1f", 0, 0.5, 0.5], ["Pu", "1g", 0.5, 0, 0.5], ["Se", "2m", 0.2276, 0, 0.7244], ["Se", "2n", 0.2395, 0.5, 0.2676]], "relaxed_in": "r²SCAN+rVV10", "before_relaxation": {"source": "a calculated one from the Alexandria database", "space_group": "P2/m", "cell": {"a": 7.073, "b": 4.084, "c": 7.338, "beta": 108.75}, "sites": [["Na", "1a", 0, 0, 0], ["Na", "1e", 0.5, 0.5, 0], ["Sc", "1f", 0, 0.5, 0.5], ["Pu", "1g", 0.5, 0, 0.5], ["Se", "2m", 0.2276, 0, 0.7216], ["Se", "2n", 0.2441, 0.5, 0.2729]]}}, "notes_on_the_results": {"notes": ["Through its 6 Se, Na1 shares edges with 6 Na, 4 Sc and 2 Pu, and corners with 6 Pu. Through its 6 Se, Na2 shares edges with 6 Na, 2 Sc and 4 Pu, and corners with 6 Sc. Through its 6 Se, Sc shares edges with 6 Na, 2 Sc and 4 Pu, and corners with 6 Na. Through its 6 Se, Pu shares edges with 6 Na, 4 Sc and 2 Pu, and corners with 6 Na.", "The magnetic order is undecided, since the lowest states are too close to rank with confidence.", "The gap depends on the order: in r²SCAN+rVV10 and on the same k-points, another state, with opposed spins and no net moment, has a gap that is 0.37 eV wider.", "The band gap is indirect, from Γ to the zone-boundary point k = (0.5, 0.5, 0). Both edges of the gap belong to the majority spin. The least direct gap within one spin lies at Γ. r²SCAN puts the filled 5f levels of plutonium too high and the empty ones too low, so the real gap may be much wider than r²SCAN's. Here k is in the reciprocal axes of the conventional cell.", "Spin–orbit coupling changes the gap by at most a third, and on average narrows the direct gaps by under a third of the least one, so the bands are taken not to be inverted by it."]}, "run_times": {"relaxation_and_ground_state": ["The learned potential PET-OMat, first guess at the structure, which DFT may not use (8 atoms): 6 s on 4 vCPUs (AMD EPYC).", "r²SCAN+rVV10 single point, 4 runs (8 atoms, spin-polarised): from 56 s (96 k-points, light settings) to 1.7 min (54 k-points) on 4 vCPUs, summing to 5.7 min.", "r²SCAN+rVV10 single point, 13 runs (spin-polarised): from 14 s (16 atoms, 48 k-points, light settings) to 3.2 min (16 atoms, 105 k-points) on 16 vCPUs, summing to 14 min.", "r²SCAN+rVV10 relaxation, 3 runs (spin-polarised): from 1.7 min (8 atoms, 96 k-points, 6 steps) to 5.1 min (16 atoms, 48 k-points, 4 steps) on 16 vCPUs (Intel Xeon), summing to 8.6 min.", "r²SCAN+rVV10 single point with band energies, 2 runs (8 atoms, 210 k-points, spin-polarised): 32 s (bands at 210 k-points) and 41 s (bands at 33 k-points) on 16 vCPUs.", "r²SCAN+rVV10 single point with band energies (8 atoms, 54 k-points, bands at 17 k-points, spin-polarised): 1.8 min on 4 vCPUs (Intel Xeon).", "r²SCAN+rVV10+SOC single point with band energies, 2 runs (8 atoms, 54 k-points): 1.9 min (bands at 17 k-points) and 8.8 min (with a search for the band edges over many further k-points) on 16 vCPUs (Intel Xeon).", "Together these used 9.7 vCPU-hours."]}}